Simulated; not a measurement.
{"subject": "Diffusion of H as an interstitial, at charge -1, along the (-111) twin boundary of HfO2 (monoclinic)", "series": ["Interstitials diffusing along the (-111) twin boundary of HfO2 (monoclinic), in which the moving element or its charge changes", "Diffusion of H as an interstitial, at charge -1, along grain boundaries of HfO2 (monoclinic), in which the boundary changes"], "method": "Plane-wave PAW r²SCAN, at a cutoff of 540 eV, with no spin–orbit coupling, zero-point energy, tunnelling or entropy. The periodic cell has 360 sites and one defect, 11.9 Å from its images. Its size is fixed, as are the atoms at its second boundary, 17.0 Å away on one side and 14.4 Å on the other side. The perfect crystal's cell has 240 sites, and meshes that are about as dense. A learned potential proposed the defect's forms and the hops between them, some of several atoms at once, within about 4.5 Å of the boundary. An optimiser of ours then relaxed on r²SCAN's forces the forms that might be lowest, and the forms and saddles of the lowest routes, aiming at 0.03 eV/Å, on 2 k-points and with a Gaussian smearing of 0.01 eV. Those runs had no spin. Hops in which atoms pass from site to site in a ring round the cell were left out. Each relaxed hop was traced from end to end, in steps that move no atom by more than about 0.7 Å, so a short one may have no points but its ends and its top. No frequencies were calculated. Each energy is a single point on 2 k-points, with a search for lower electronic states, extrapolated from a smearing of 0.01 eV. In the hybrids that search is the program's lighter one. The other methods are such single points on r²SCAN's deciding structures, on 2 k-points, scaled to their own volume of HfO2: HSE06 (510 eV, lengths × 1), DD-PBE0 (510 eV, lengths × 1.001) and PBEsol (510 eV, lengths × 0.9974). Lengths, charges and moments are r²SCAN's. DD-PBE0 is a dielectric-dependent hybrid, whose share of exact exchange, 0.22, is one over r²SCAN's electronic permittivity of the host. The cell's charge is fixed, on a uniform background, with no correction for its images. Levels are means over the k-points, counted from the perfect crystal's valence edge. One with little share near the defect is the host's. The cell's charge bends the bands, and so shifts them by tenths of an eV or more. A route is a chain of hops that carries H on without end, at least partly along the named direction, and its migration barrier is its highest point over that defect's lowest form. Each migration barrier counts from the lowest state in its own cell, so where the boundary binds the mover it can have a higher one than the crystal and still carry more.", "known_errors": "In random cases with a gap, a second search, twice as hard and on another potential, changed the easiest direction's value by 0.14 eV on average (10% of the mean value), and by over 0.1 eV in 2 of 12, and the other direction's by 0.05 eV on average (3% of the mean value), and by over 0.1 eV in 1 of 10. In tests, mostly of metals' grain boundaries, a new search in a cell of about twice the area changed the easiest direction's value by 0.15 eV on average (8% of the mean value), and by over 0.1 eV in 7 of 12, and the other direction's by 0.13 eV on average (6% of the mean value), and by over 0.1 eV in 3 of 11. One ordered boundary or interface at 0 K isn't a real one, which is more disordered and has many routes.", "lab_check": "This sort missed its lab check, of migration barriers in oxides. The mean error of r²SCAN was 2.69 eV for 6 measured activation energies, none in HfO₂ (75% of their size, with all of ours too low). Differences between movers in one oxide were off by 2.33 eV, or 166% of their measured size. A measured one can include the cost of forming the defect, which a migration barrier doesn't.", "clean_boundary": {"method": "r²SCAN", "crystal": "monoclinic", "disorientation_deg": 105.09, "energy_J_m2": 0.937, "excess_volume_A": -0.03, "work_of_separation_J_m2": 1.58, "roomiest_hole_radius_A": 2.1, "roomiest_hole_radius_in_the_bulk_A": 2.03, "repeat_in_coincidence_cells": 1, "found_by": "A search of 1,698 trials on interatomic potentials, ranked by the learned PET-MAD, varied the grains' slide, the boundary's number of atoms and its repeat, at the crystal's composition. r²SCAN relaxed the lowest candidates, and this is the lowest of those that ended soundly, or the simplest that ties with it.", "electron's_potential_in_the_upper_grain_over_the_lower_eV": 0.12}, "gap_of_the_perfect_crystal_eV": {"r²SCAN": 4.59, "HSE06": 5.68, "DD-PBE0": 6.15, "PBEsol": 4.0}, "doubts": ["Some of these results are doubtful; see the notes after them."], "in_the_perfect_crystal": [{"defect": "H as an interstitial", "searched": {"PET-MAD": {"starts": 88, "forms": 6, "paths": 100}, "r²SCAN": {"forms": 7, "paths": 5, "further_tops_looked_at": 18}}, "forms": [{"form": "A", "H": {"neighbours_A": {"Hf": [1.98, 1.99], "O": [2.15, 2.17, 2.17, 2.24]}, "next_atom_beyond_those_A": 2.52, "Voronoi_volume_A3": 9.7, "Bader_charge_e": -0.53}, "levels": {"r²SCAN": {"highest_filled": {"eV": 1.01, "share_near_the_defect": 0.86}, "lowest_empty": {"eV": 4.62, "share_near_the_defect": 0.02}}, "HSE06": {"highest_filled": {"eV": 1.2, "share_near_the_defect": 0.88}, "lowest_empty": {"eV": 5.72, "share_near_the_defect": 0.02}}}, "over_the_lowest_form_eV": {"r²SCAN": 0.0}}], "main_hops": [{"hop": 1, "between_forms": ["A", "A"], "atoms_that_move_A": [["H", 2.58]], "H_at_the_top": {"neighbours_A": {"Hf": [2.02, 2.1], "O": [2.23, 2.25, 2.27, 2.28]}, "next_atom_beyond_those_A": 2.6, "Voronoi_volume_A3": 11.1, "Bader_charge_e": -0.56}, "levels": {"r²SCAN": {"highest_filled": {"eV": 1.35, "share_near_the_defect": 0.89}, "lowest_empty": {"eV": 4.62, "share_near_the_defect": 0.04}}}, "top_over_its_two_ends_eV": {"r²SCAN": [0.43, 0.43]}, "top_over_the_lowest_form_eV": {"r²SCAN": 0.43}}, {"hop": 2, "between_forms": ["A", "A"], "atoms_that_move_A": [["H", 4.11]], "H_at_the_top": {"neighbours_A": {"Hf": [1.83, 1.87], "O": [1.95, 2.04, 2.05, 2.11]}, "next_atom_beyond_those_A": 2.57, "Voronoi_volume_A3": 9.7, "Bader_charge_e": -0.48}, "levels": {"r²SCAN": {"highest_filled": {"eV": 1.42, "share_near_the_defect": 0.89}, "lowest_empty": {"eV": 4.62, "share_near_the_defect": 0.08}}, "HSE06": {"highest_filled": {"eV": 1.61, "share_near_the_defect": 0.9}, "lowest_empty": {"eV": 5.72, "share_near_the_defect": 0.08}}}, "top_over_its_two_ends_eV": {"r²SCAN": [1.63, 1.63]}, "top_over_the_lowest_form_eV": {"r²SCAN": 1.63}}], "lowest_route_in_any_direction": {"hops_in_a_repeat": 4, "repeat_A": 5.29, "highest_hop": 2, "migration_barrier_eV": {"r²SCAN": 1.63, "HSE06": 1.63, "DD-PBE0": 1.62, "PBEsol": 1.56}}}], "at_the_boundary": [{"defect": "H as an interstitial", "searched": {"PET-MAD": {"starts": 236, "forms": 66, "paths": 184}, "r²SCAN": {"forms": 28, "paths": 5, "further_tops_looked_at": 21}}, "forms": [{"form": "A", "H": {"height_A": 0.5, "neighbours_A": {"Hf": [2.07, 2.11, 2.19], "O": [2.3, 2.35, 2.38, 2.41, 2.48, 2.53]}, "next_atom_beyond_those_A": 2.78, "Voronoi_volume_A3": 10.5, "Bader_charge_e": -0.59}, "levels": {"r²SCAN": {"highest_filled": {"eV": 0.39, "share_near_the_defect": 0.73}, "lowest_empty": {"eV": 4.56, "share_near_the_defect": 0.0}}, "HSE06": {"highest_filled": {"eV": 0.53, "share_near_the_defect": 0.78}, "lowest_empty": {"eV": 5.65, "share_near_the_defect": 0.0}}}, "over_the_lowest_form_eV": {"r²SCAN": 0.0}}, {"form": "B", "H": {"height_A": 0.5, "neighbours_A": {"Hf": [2.05, 2.11, 2.19], "O": [2.3, 2.35, 2.36, 2.41, 2.48, 2.52]}, "next_atom_beyond_those_A": 2.78, "Voronoi_volume_A3": 10.4, "Bader_charge_e": -0.59}, "levels": {"r²SCAN": {"highest_filled": {"eV": 0.46, "share_near_the_defect": 0.73}, "lowest_empty": {"eV": 4.56, "share_near_the_defect": 0.0}}}, "over_the_lowest_form_eV": {"r²SCAN": 0.08}}, {"form": "C", "H": {"height_A": 0.31, "neighbours_A": {"Hf": [1.98, 2.04]}, "next_atom_beyond_those_A": 2.27, "Voronoi_volume_A3": 11.8, "Bader_charge_e": -0.61}, "antisites": ["H on O"], "atoms_between_sites": ["O"], "host_atoms_well_off_their_sites": 1, "levels": {"r²SCAN": {"highest_filled": {"eV": 0.29, "share_near_the_defect": 0.55}, "lowest_empty": {"eV": 4.55, "share_near_the_defect": 0.0}}}, "over_the_lowest_form_eV": {"r²SCAN": 0.42}}, {"form": "D", "H": {"height_A": 1.42, "neighbours_A": {"Hf": [1.93, 1.94], "O": [2.04, 2.17, 2.27, 2.39]}, "next_atom_beyond_those_A": 2.6, "Voronoi_volume_A3": 10.1, "Bader_charge_e": -0.52}, "levels": {"r²SCAN": {"highest_filled": {"eV": 1.16, "share_near_the_defect": 0.86}, "lowest_empty": {"eV": 4.54, "share_near_the_defect": 0.0}}}, "over_the_lowest_form_eV": {"r²SCAN": 1.66}}, {"form": "E", "H": {"height_A": 1.72, "neighbours_A": {"Hf": [1.93, 2.0], "O": [2.1, 2.14, 2.28, 2.35]}, "next_atom_beyond_those_A": 2.71, "Voronoi_volume_A3": 10.5, "Bader_charge_e": -0.53}, "atoms_between_sites": ["H", "O"], "levels": {"r²SCAN": {"highest_filled": {"eV": 0.79, "share_near_the_defect": 0.82}, "lowest_empty": {"eV": 4.56, "share_near_the_defect": 0.0}}}, "over_the_lowest_form_eV": {"r²SCAN": 1.79}}, {"form": "F", "H": {"height_A": 1.72, "neighbours_A": {"Hf": [1.96, 2.01], "O": [2.08, 2.14, 2.29, 2.32]}, "next_atom_beyond_those_A": 2.68, "Voronoi_volume_A3": 10.5, "Bader_charge_e": -0.53}, "atoms_between_sites": ["H", "O"], "levels": {"r²SCAN": {"highest_filled": {"eV": 1.0, "share_near_the_defect": 0.83}, "lowest_empty": {"eV": 4.54, "share_near_the_defect": 0.0}}}, "over_the_lowest_form_eV": {"r²SCAN": 1.87}}], "main_hops": [{"hop": 1, "between_forms": ["C", "F"], "atoms_that_move_A": [["H", 3.27], ["O", 1.14]], "H_at_the_top": {"height_A": 2.06, "neighbours_A": {"Hf": [2.0, 2.41, 2.47], "O": [2.17, 2.19, 2.35, 2.39, 2.6]}, "next_atom_beyond_those_A": 2.73, "Voronoi_volume_A3": 11.0, "Bader_charge_e": -0.56}, "levels": {"r²SCAN": {"highest_filled": {"eV": 1.25, "share_near_the_defect": 0.91}, "lowest_empty": {"eV": 4.55, "share_near_the_defect": 0.0}}}, "top_over_its_two_ends_eV": {"r²SCAN": [1.52, 0.07]}, "top_over_the_lowest_form_eV": {"r²SCAN": 1.94}}, {"hop": 2, "between_forms": ["C", "D"], "atoms_that_move_A": [["O", 2.09], ["H", 1.78]], "H_at_the_top": {"height_A": 1.41, "neighbours_A": {"Hf": [1.84, 1.97], "O": [1.92, 2.17, 2.2, 2.22]}, "next_atom_beyond_those_A": 2.63, "Voronoi_volume_A3": 9.3, "Bader_charge_e": -0.5}, "levels": {"r²SCAN": {"highest_filled": {"eV": 1.41, "share_near_the_defect": 0.9}, "lowest_empty": {"eV": 4.53, "share_near_the_defect": 0.0}}}, "top_over_its_two_ends_eV": {"r²SCAN": [1.66, 0.42]}, "top_over_the_lowest_form_eV": {"r²SCAN": 2.08}}, {"hop": 3, "between_forms": ["A", "D"], "atoms_that_move_A": [["H", 2.79]], "H_at_the_top": {"height_A": 1.06, "neighbours_A": {"Hf": [1.82], "O": [2.02]}, "next_atom_beyond_those_A": 2.28, "Voronoi_volume_A3": 11.9, "Bader_charge_e": -0.55}, "levels": {"r²SCAN": {"highest_filled": {"eV": 1.47, "share_near_the_defect": 0.9}, "lowest_empty": {"eV": 4.55, "share_near_the_defect": 0.0}}, "HSE06": {"highest_filled": {"eV": 1.68, "share_near_the_defect": 0.9}, "lowest_empty": {"eV": 5.65, "share_near_the_defect": 0.0}}}, "top_over_its_two_ends_eV": {"r²SCAN": [2.11, 0.45]}, "top_over_the_lowest_form_eV": {"r²SCAN": 2.11}}, {"hop": 4, "between_forms": ["A", "E"], "atoms_that_move_A": [["H", 4.42], ["O", 0.8]], "H_at_the_top": {"height_A": 0.03, "neighbours_A": {"Hf": [1.91, 1.95, 2.07], "O": [2.09, 2.2, 2.21, 2.3, 2.37]}, "next_atom_beyond_those_A": 3.18, "Voronoi_volume_A3": 9.4, "Bader_charge_e": -0.57}, "levels": {"r²SCAN": {"highest_filled": {"eV": 0.52, "share_near_the_defect": 0.8}, "lowest_empty": {"eV": 4.56, "share_near_the_defect": 0.0}}, "HSE06": {"highest_filled": {"eV": 0.64, "share_near_the_defect": 0.83}, "lowest_empty": {"eV": 5.65, "share_near_the_defect": 0.0}}}, "top_over_its_two_ends_eV": {"r²SCAN": [2.13, 0.33]}, "top_over_the_lowest_form_eV": {"r²SCAN": 2.13}}], "lowest_route_along_[101]": {"hops_in_a_repeat": 5, "repeat_A": {"[101]": 3.22, "normal to [101]": 6.53}, "highest_hop": 4, "migration_barrier_eV": {"r²SCAN": 2.13, "HSE06": 2.14, "DD-PBE0": 2.13, "PBEsol": 2.03}}, "lowest_route_along_the_normal_to_[101]": {"hops_in_a_repeat": 5, "repeat_A": {"[101]": 3.22, "normal to [101]": 6.53}, "highest_hop": 4, "migration_barrier_eV": {"r²SCAN": 2.13, "HSE06": 2.14, "DD-PBE0": 2.13, "PBEsol": 2.03}}}], "result": {"in the perfect crystal": {"migration_barrier_eV": {"r²SCAN": 1.63, "HSE06": 1.63, "DD-PBE0": 1.62, "PBEsol": 1.56}}, "along [101]": {"migration_barrier_eV": {"r²SCAN": 2.13, "HSE06": 2.14, "DD-PBE0": 2.13, "PBEsol": 2.03}}, "along the normal to [101]": {"migration_barrier_eV": {"r²SCAN": 2.13, "HSE06": 2.14, "DD-PBE0": 2.13, "PBEsol": 2.03}}, "easiest_direction_less_the_perfect_crystal_eV": {"r²SCAN": 0.5, "HSE06": 0.51, "DD-PBE0": 0.51, "PBEsol": 0.47}, "agreement": "The methods agree on the sign. In r²SCAN, HSE06, DD-PBE0 and PBEsol the migration barrier is higher along the boundary. They span 0.04 eV, or 8% of the largest. A charged cell gives no segregation energy, so this doesn't say whether the boundary carries more or less than the crystal. A barrier can be higher only because the defect is bound.", "log10_rates": {"about": "The common logarithm of (kT/h) exp(−E/kT), per second, with that migration barrier as E. The prefactor is assumed, and entropies and correlation are left out, so it may be off by a few powers of ten. It's for a defect that is already there.", "at_400_C": {"easiest direction": {"r²SCAN": -2.8, "HSE06": -2.9, "DD-PBE0": -2.8, "PBEsol": -2.1, "spread": 0.8}, "perfect crystal": {"r²SCAN": 0.9, "HSE06": 0.9, "DD-PBE0": 1.0, "PBEsol": 1.5, "spread": 0.6}}, "at_1000_C": {"easiest direction": {"r²SCAN": 5.0, "HSE06": 5.0, "DD-PBE0": 5.0, "PBEsol": 5.4, "spread": 0.4}, "perfect crystal": {"r²SCAN": 7.0, "HSE06": 7.0, "DD-PBE0": 7.0, "PBEsol": 7.2, "spread": 0.2}}}}, "structures": {"of": "H as an interstitial, at the boundary, relaxed in r²SCAN", "cell_A": [[10.2331, -6.5272, 0.0], [9.9524, 6.5272, 0.0], [3.0351, 1.2752, 31.4417]], "boundary_at_z_A": 15.72, "symbols": "O O O Hf O O Hf O Hf Hf Hf O O O O O O O O Hf O O Hf O Hf Hf Hf O O O O O O O O Hf O O Hf O Hf Hf Hf O O O O O Hf Hf O Hf O O O O O O Hf O Hf Hf O Hf O O O O O O Hf O Hf Hf O Hf O O O O O O Hf O Hf Hf O Hf O O O O O O Hf O Hf Hf Hf O O O O O O O O Hf Hf Hf O Hf O O O O O O Hf O Hf Hf O Hf O O O O O O Hf O Hf Hf O Hf O O O O O O Hf O Hf Hf O Hf O O O O Hf Hf O Hf O O O O O O Hf O Hf Hf O Hf O O O O O O Hf O Hf Hf O Hf O O O O O O Hf O Hf Hf O Hf O O O O O O Hf O Hf Hf Hf O O O O O O O O Hf Hf Hf O Hf O O O O O O Hf O Hf Hf O Hf O O O O O O Hf O Hf Hf O Hf O O O O O O Hf O Hf Hf O Hf O O O O Hf Hf O Hf O O O O O O Hf O Hf Hf O Hf O O O O O O Hf O Hf Hf O Hf O O O O O O Hf O Hf Hf O Hf O O O O O O Hf O Hf Hf Hf O O O O O O O O Hf Hf Hf O Hf O O O O O O Hf O Hf Hf O Hf O O O O O O Hf O Hf Hf O Hf O O O O O O Hf O Hf Hf O Hf O O O O H", "lowest_form_A": [[1.64, 0.7, 0.04], [6.51, 3.79, 0.26], [9.49, 5.94, 0.46], [6.44, 1.58, 0.52], [11.15, 6.3, 28.29], [6.61, 3.23, 28.53], [6.33, 5.41, 28.83], [6.54, 7.48, 28.91], [8.05, 1.82, 29.11], [4.75, 2.41, 29.32], [9.6, 5.37, 29.49], [9.45, 7.44, 29.64], [9.53, 3.21, 29.77], [4.9, 4.57, 30.09], [7.65, 5.57, 30.31], [7.56, 2.6, 31.12], [8.37, 0.7, 0.04], [13.23, 3.79, 0.26], [16.22, 5.94, 0.46], [13.17, 1.58, 0.52], [17.88, 6.3, 28.29], [13.34, 3.23, 28.53], [13.06, 5.41, 28.83], [13.27, 7.48, 28.91], [14.78, 1.82, 29.11], [11.48, 2.41, 29.32], [16.33, 5.37, 29.49], [16.18, 7.44, 29.64], [16.26, 3.21, 29.77], [11.63, 4.57, 30.09], [14.38, 5.57, 30.31], [14.29, 2.6, 31.12], [15.1, 0.7, 0.04], [19.96, 3.79, 0.26], [22.94, 5.94, 0.46], [19.9, 1.58, 0.52], [24.6, 6.3, 28.29], [20.07, 3.23, 28.53], [19.79, 5.41, 28.83], [20.0, 7.48, 28.91], [21.51, 1.82, 29.11], [18.21, 2.41, 29.32], [23.06, 5.37, 29.49], [22.9, 7.44, 29.64], [22.98, 3.21, 29.77], [18.35, 4.57, 30.09], [21.11, 5.57, 30.31], [21.02, 2.6, 31.12], [4.77, 5.14, 0.73], [8.28, 4.45, 1.13], [3.48, 3.58, 1.23], [3.26, 1.54, 1.25], [6.7, 5.9, 1.58], [8.0, 2.43, 1.82], [5.22, 1.62, 2.14], [4.49, 5.58, 2.79], [8.44, 4.75, 3.17], [3.02, 1.33, 3.41], [6.42, 5.66, 3.7], [6.27, 3.63, 3.82], [8.22, 2.71, 3.98], [4.97, 2.07, 4.15], [6.92, 1.18, 4.31], [3.23, 5.67, 4.4], [3.46, 3.48, 4.71], [7.97, 6.57, 4.9], [5.15, 5.78, 5.29], [8.01, 3.16, 5.96], [5.21, 2.34, 6.33], [9.71, 5.45, 6.54], [3.22, 3.25, 6.86], [3.03, 1.22, 6.96], [4.98, 0.33, 7.11], [4.95, 6.19, 7.3], [6.9, 5.3, 7.41], [6.71, 3.27, 7.55], [6.96, 1.07, 7.85], [4.73, 4.18, 8.06], [8.65, 3.38, 8.44], [4.77, 0.75, 9.09], [5.18, 6.47, 9.48], [6.47, 3.04, 9.68], [6.71, 0.85, 10.01], [9.74, 5.34, 10.12], [4.96, 4.46, 10.26], [8.44, 3.79, 10.45], [3.67, 2.89, 10.57], [3.49, 0.86, 10.7], [6.92, 5.19, 10.98], [8.22, 1.76, 11.22], [5.42, 0.94, 11.57], [4.72, 4.92, 12.25], [8.66, 4.08, 12.59], [3.25, 0.61, 12.82], [6.68, 4.97, 13.15], [6.45, 2.94, 13.13], [8.39, 2.08, 13.39], [5.19, 1.37, 13.62], [3.5, 4.94, 13.88], [7.13, 0.51, 13.77], [3.49, 2.78, 14.09], [8.26, 5.76, 14.42], [5.42, 5.2, 14.72], [5.33, 2.15, 15.49], [8.12, 2.69, 15.44], [10.09, 4.56, 16.05], [6.77, 6.91, 16.2], [3.35, 2.38, 16.27], [8.31, 5.57, 16.57], [4.96, 5.96, 16.72], [9.74, 6.9, 16.96], [6.66, 2.33, 16.96], [6.49, 4.54, 17.24], [8.61, 1.53, 17.6], [4.65, 2.5, 17.91], [8.62, 4.85, 18.5], [4.69, 5.64, 18.85], [6.86, 2.6, 19.15], [6.65, 4.76, 19.42], [6.86, 6.82, 19.49], [8.37, 1.2, 19.69], [4.88, 1.88, 19.84], [2.93, 2.74, 20.09], [9.88, 4.78, 20.1], [9.63, 6.96, 20.42], [5.13, 3.88, 20.65], [7.93, 4.71, 21.0], [11.81, 7.25, 21.69], [4.66, 1.56, 22.07], [10.1, 4.99, 22.27], [9.87, 7.18, 22.57], [6.84, 2.69, 22.66], [4.88, 3.58, 22.83], [8.13, 4.24, 22.99], [6.18, 5.12, 23.18], [6.37, 7.16, 23.26], [9.64, 2.83, 23.57], [8.36, 6.25, 23.79], [11.15, 7.11, 24.17], [5.08, 3.1, 24.83], [7.89, 3.92, 25.19], [6.61, 7.38, 25.42], [9.87, 3.04, 25.73], [10.09, 5.08, 25.76], [8.13, 5.94, 25.95], [11.36, 6.62, 26.14], [9.39, 7.5, 26.34], [6.38, 3.02, 26.39], [6.15, 5.21, 26.67], [8.35, 2.13, 26.97], [4.41, 2.98, 27.35], [8.37, 5.27, 27.89], [11.5, 5.14, 0.73], [15.01, 4.45, 1.13], [10.2, 3.58, 1.23], [9.99, 1.54, 1.25], [13.43, 5.9, 1.58], [14.73, 2.43, 1.82], [11.95, 1.62, 2.14], [11.22, 5.59, 2.78], [15.17, 4.75, 3.17], [9.75, 1.33, 3.41], [13.16, 5.66, 3.7], [13.0, 3.62, 3.82], [14.95, 2.71, 3.98], [11.7, 2.06, 4.15], [13.65, 1.18, 4.31], [9.96, 5.67, 4.4], [10.19, 3.48, 4.71], [14.7, 6.57, 4.9], [11.88, 5.78, 5.29], [14.74, 3.16, 5.96], [11.93, 2.34, 6.33], [16.44, 5.45, 6.54], [9.95, 3.25, 6.86], [9.76, 1.22, 6.98], [11.7, 0.33, 7.12], [11.68, 6.19, 7.3], [13.63, 5.3, 7.41], [13.44, 3.27, 7.55], [13.68, 1.08, 7.85], [11.46, 4.18, 8.06], [15.38, 3.37, 8.43], [11.5, 0.74, 9.11], [11.92, 6.47, 9.48], [13.2, 3.04, 9.68], [13.42, 0.84, 10.01], [16.48, 5.34, 10.09], [11.69, 4.45, 10.27], [15.18, 3.82, 10.43], [10.4, 2.89, 10.55], [10.21, 0.86, 10.72], [13.65, 5.2, 10.99], [14.95, 1.77, 11.22], [12.17, 0.95, 11.61], [11.48, 4.85, 12.26], [15.41, 4.1, 12.57], [9.96, 0.61, 12.84], [13.42, 4.98, 13.16], [13.23, 2.95, 13.19], [15.13, 2.07, 13.27], [11.92, 1.38, 13.66], [10.22, 4.92, 13.86], [13.94, 0.58, 13.93], [10.28, 2.74, 14.07], [15.0, 5.8, 14.4], [12.13, 5.23, 14.74], [12.1, 2.2, 15.54], [14.85, 3.21, 15.76], [16.96, 4.57, 16.08], [13.65, 6.83, 16.48], [10.16, 2.4, 16.31], [15.0, 5.34, 16.55], [11.74, 6.06, 16.66], [16.46, 6.82, 16.93], [13.41, 2.38, 17.02], [13.1, 4.53, 17.31], [15.33, 1.5, 17.57], [11.37, 2.49, 17.95], [15.32, 4.82, 18.52], [11.4, 5.7, 18.86], [13.6, 2.59, 19.18], [13.35, 4.79, 19.43], [13.56, 6.83, 19.56], [15.12, 1.18, 19.68], [11.62, 1.87, 19.88], [9.66, 2.74, 20.11], [16.59, 4.78, 20.12], [16.35, 6.96, 20.43], [11.85, 3.89, 20.66], [14.65, 4.7, 21.02], [18.54, 7.23, 21.69], [11.39, 1.56, 22.06], [16.83, 4.99, 22.28], [16.58, 7.18, 22.57], [13.56, 2.68, 22.66], [11.61, 3.58, 22.83], [14.86, 4.23, 23.0], [12.9, 5.12, 23.19], [13.1, 7.17, 23.26], [16.37, 2.83, 23.58], [15.08, 6.25, 23.79], [17.88, 7.11, 24.17], [11.81, 3.1, 24.83], [14.62, 3.92, 25.19], [13.34, 7.38, 25.42], [16.6, 3.04, 25.74], [16.81, 5.08, 25.75], [14.85, 5.94, 25.95], [18.09, 6.62, 26.14], [16.12, 7.5, 26.34], [13.1, 3.02, 26.39], [12.88, 5.21, 26.67], [15.08, 2.12, 26.97], [11.14, 2.98, 27.35], [15.1, 5.27, 27.89], [18.22, 5.14, 0.73], [21.74, 4.45, 1.13], [16.93, 3.58, 1.23], [16.72, 1.54, 1.25], [20.15, 5.9, 1.58], [21.46, 2.43, 1.83], [18.68, 1.62, 2.14], [17.95, 5.58, 2.79], [21.9, 4.75, 3.17], [16.48, 1.33, 3.41], [19.88, 5.67, 3.7], [19.73, 3.63, 3.82], [21.68, 2.71, 3.98], [18.43, 2.07, 4.15], [20.38, 1.18, 4.31], [16.69, 5.68, 4.4], [16.92, 3.48, 4.71], [21.42, 6.57, 4.9], [18.61, 5.78, 5.29], [21.47, 3.16, 5.96], [18.67, 2.34, 6.33], [23.17, 5.45, 6.55], [16.68, 3.25, 6.86], [16.48, 1.22, 6.97], [18.43, 0.33, 7.1], [18.41, 6.19, 7.3], [20.36, 5.3, 7.42], [20.17, 3.26, 7.55], [20.41, 1.07, 7.86], [18.19, 4.17, 8.06], [22.11, 3.36, 8.44], [18.24, 0.73, 9.09], [18.66, 6.46, 9.49], [19.93, 3.04, 9.69], [20.16, 0.84, 10.01], [23.19, 5.34, 10.1], [18.42, 4.45, 10.27], [21.9, 3.79, 10.46], [17.11, 2.89, 10.54], [16.96, 0.86, 10.69], [20.38, 5.19, 11.0], [21.68, 1.75, 11.24], [18.87, 1.0, 11.57], [18.2, 4.83, 12.27], [22.12, 4.06, 12.59], [16.71, 0.61, 12.81], [20.16, 4.97, 13.17], [19.94, 2.93, 13.23], [21.85, 2.02, 13.37], [18.63, 1.37, 13.64], [16.97, 4.94, 13.88], [20.52, 0.47, 13.68], [16.91, 2.72, 14.15], [21.78, 5.84, 14.36], [18.88, 5.24, 14.73], [18.83, 2.19, 15.53], [21.52, 3.4, 15.78], [23.67, 4.56, 16.08], [20.24, 6.87, 16.21], [16.87, 2.44, 16.35], [21.72, 5.4, 16.54], [18.42, 6.0, 16.74], [23.19, 6.83, 16.92], [20.14, 2.46, 17.02], [19.83, 4.6, 17.36], [22.05, 1.58, 17.59], [18.1, 2.53, 17.95], [22.04, 4.86, 18.52], [18.11, 5.69, 18.9], [20.31, 2.61, 19.19], [20.08, 4.8, 19.47], [20.3, 6.84, 19.54], [21.83, 1.19, 19.69], [18.34, 1.87, 19.88], [16.39, 2.73, 20.09], [23.33, 4.77, 20.1], [23.1, 6.94, 20.42], [18.57, 3.89, 20.67], [21.39, 4.71, 21.03], [25.28, 7.23, 21.68], [18.11, 1.56, 22.06], [23.57, 4.98, 22.27], [23.32, 7.17, 22.56], [20.29, 2.69, 22.67], [18.33, 3.58, 22.84], [21.59, 4.23, 23.01], [19.63, 5.12, 23.2], [19.82, 7.17, 23.27], [23.1, 2.83, 23.58], [21.82, 6.24, 23.79], [24.61, 7.1, 24.16], [18.54, 3.1, 24.83], [21.35, 3.92, 25.19], [20.06, 7.38, 25.42], [23.33, 3.04, 25.74], [23.54, 5.08, 25.76], [21.58, 5.94, 25.95], [24.82, 6.62, 26.14], [22.85, 7.5, 26.34], [19.83, 3.02, 26.39], [19.61, 5.21, 26.67], [21.81, 2.13, 26.97], [17.87, 2.98, 27.35], [21.83, 5.27, 27.89], [11.92, 7.7, 15.22]], "top_of_the_easiest_route_A": [[1.64, 0.7, 0.04], [6.51, 3.79, 0.26], [9.49, 5.94, 0.46], [6.44, 1.58, 0.52], [11.15, 6.3, 28.29], [6.61, 3.23, 28.53], [6.33, 5.41, 28.83], [6.54, 7.48, 28.91], [8.05, 1.82, 29.11], [4.75, 2.41, 29.32], [9.6, 5.37, 29.49], [9.45, 7.44, 29.64], [9.53, 3.21, 29.77], [4.9, 4.57, 30.09], [7.65, 5.57, 30.31], [7.56, 2.6, 31.12], [8.37, 0.7, 0.04], [13.23, 3.79, 0.26], [16.22, 5.94, 0.46], [13.17, 1.58, 0.52], [17.88, 6.3, 28.29], [13.34, 3.23, 28.53], [13.06, 5.41, 28.83], [13.27, 7.48, 28.91], [14.78, 1.82, 29.11], [11.48, 2.41, 29.32], [16.33, 5.37, 29.49], [16.18, 7.44, 29.64], [16.26, 3.21, 29.77], [11.63, 4.57, 30.09], [14.38, 5.57, 30.31], [14.29, 2.6, 31.12], [15.1, 0.7, 0.04], [19.96, 3.79, 0.26], [22.94, 5.94, 0.46], [19.9, 1.58, 0.52], [24.6, 6.3, 28.29], [20.07, 3.23, 28.53], [19.79, 5.41, 28.83], [20.0, 7.48, 28.91], [21.51, 1.82, 29.11], [18.21, 2.41, 29.32], [23.06, 5.37, 29.49], [22.9, 7.44, 29.64], [22.98, 3.21, 29.77], [18.35, 4.57, 30.09], [21.11, 5.57, 30.31], [21.02, 2.6, 31.12], [4.76, 5.14, 0.73], [8.28, 4.45, 1.13], [3.47, 3.58, 1.23], [3.26, 1.54, 1.24], [6.69, 5.9, 1.58], [8.0, 2.43, 1.83], [5.22, 1.62, 2.14], [4.49, 5.59, 2.78], [8.44, 4.75, 3.17], [3.02, 1.33, 3.41], [6.42, 5.67, 3.7], [6.26, 3.63, 3.82], [8.21, 2.71, 3.98], [4.97, 2.07, 4.15], [6.92, 1.18, 4.32], [3.22, 5.68, 4.4], [3.46, 3.49, 4.7], [7.96, 6.57, 4.9], [5.14, 5.79, 5.28], [8.0, 3.16, 5.97], [5.2, 2.34, 6.33], [9.7, 5.45, 6.54], [3.21, 3.26, 6.86], [3.01, 1.22, 6.96], [4.96, 0.34, 7.11], [4.94, 6.2, 7.29], [6.89, 5.31, 7.4], [6.71, 3.28, 7.55], [6.94, 1.08, 7.86], [4.72, 4.18, 8.05], [8.64, 3.38, 8.45], [4.74, 0.73, 9.1], [5.18, 6.47, 9.48], [6.46, 3.05, 9.68], [6.68, 0.86, 10.01], [9.74, 5.34, 10.15], [4.95, 4.45, 10.25], [8.44, 3.79, 10.47], [3.63, 2.91, 10.52], [3.46, 0.87, 10.71], [6.92, 5.19, 10.99], [8.22, 1.76, 11.19], [5.35, 1.08, 11.54], [4.72, 4.87, 12.24], [8.65, 4.05, 12.64], [3.22, 0.6, 12.86], [6.69, 4.97, 13.16], [6.51, 2.93, 13.27], [8.39, 1.97, 13.38], [5.18, 1.33, 13.61], [3.51, 4.93, 13.87], [7.04, 0.39, 13.42], [3.52, 2.76, 14.1], [8.21, 5.9, 14.34], [5.41, 5.2, 14.72], [5.41, 2.15, 15.51], [8.23, 1.52, 15.4], [9.05, 3.97, 15.94], [6.7, 6.93, 16.21], [3.48, 2.43, 16.31], [8.32, 5.71, 16.62], [4.96, 5.96, 16.73], [9.69, 6.96, 17.4], [6.75, 2.33, 16.98], [6.49, 4.54, 17.24], [8.65, 1.58, 17.7], [4.7, 2.52, 17.91], [8.6, 4.88, 18.55], [4.7, 5.64, 18.85], [6.86, 2.6, 19.18], [6.66, 4.76, 19.42], [6.85, 6.84, 19.47], [8.39, 1.19, 19.72], [4.9, 1.86, 19.86], [2.95, 2.73, 20.07], [9.87, 4.78, 20.12], [9.64, 6.97, 20.45], [5.13, 3.88, 20.66], [7.92, 4.72, 21.03], [11.82, 7.24, 21.68], [4.67, 1.55, 22.06], [10.11, 4.99, 22.28], [9.87, 7.18, 22.57], [6.84, 2.68, 22.66], [4.89, 3.57, 22.83], [8.14, 4.23, 23.0], [6.18, 5.12, 23.2], [6.38, 7.16, 23.26], [9.64, 2.82, 23.58], [8.36, 6.25, 23.79], [11.16, 7.11, 24.16], [5.09, 3.09, 24.83], [7.9, 3.92, 25.19], [6.61, 7.38, 25.42], [9.87, 3.04, 25.74], [10.09, 5.08, 25.75], [8.13, 5.94, 25.95], [11.37, 6.62, 26.14], [9.4, 7.5, 26.34], [6.38, 3.02, 26.39], [6.15, 5.21, 26.67], [8.35, 2.13, 26.97], [4.41, 2.98, 27.35], [8.37, 5.27, 27.89], [11.49, 5.14, 0.73], [15.01, 4.45, 1.13], [10.2, 3.58, 1.23], [9.99, 1.54, 1.24], [13.42, 5.9, 1.58], [14.73, 2.43, 1.82], [11.95, 1.62, 2.14], [11.21, 5.59, 2.78], [15.16, 4.75, 3.17], [9.75, 1.33, 3.41], [13.15, 5.67, 3.7], [12.99, 3.63, 3.82], [14.94, 2.71, 3.98], [11.7, 2.07, 4.15], [13.64, 1.18, 4.31], [9.95, 5.68, 4.4], [10.18, 3.49, 4.71], [14.69, 6.57, 4.9], [11.87, 5.78, 5.29], [14.72, 3.17, 5.96], [11.92, 2.35, 6.33], [16.43, 5.46, 6.54], [9.94, 3.26, 6.87], [9.74, 1.22, 6.97], [11.69, 0.33, 7.1], [11.67, 6.19, 7.3], [13.61, 5.31, 7.4], [13.42, 3.28, 7.55], [13.67, 1.08, 7.85], [11.44, 4.18, 8.07], [15.36, 3.4, 8.43], [11.49, 0.76, 9.09], [11.9, 6.47, 9.49], [13.19, 3.06, 9.69], [13.41, 0.85, 9.99], [16.45, 5.36, 10.14], [11.67, 4.47, 10.32], [15.14, 3.82, 10.44], [10.4, 2.89, 10.58], [10.2, 0.86, 10.69], [13.62, 5.2, 11.04], [14.93, 1.77, 11.21], [12.16, 0.94, 11.59], [11.42, 4.89, 12.32], [15.38, 4.07, 12.58], [9.97, 0.59, 12.8], [13.34, 4.96, 13.22], [13.21, 2.93, 13.17], [15.13, 2.05, 13.25], [11.92, 1.38, 13.63], [10.14, 4.94, 13.97], [13.92, 0.56, 13.9], [10.28, 2.71, 14.08], [14.98, 5.79, 14.4], [12.05, 5.05, 14.86], [12.11, 2.16, 15.53], [14.83, 3.27, 15.8], [16.93, 4.64, 16.05], [13.49, 6.88, 16.17], [10.15, 2.28, 16.29], [14.98, 5.39, 16.55], [11.72, 6.07, 16.78], [16.38, 6.85, 17.09], [13.39, 2.39, 17.03], [13.12, 4.61, 17.33], [15.3, 1.52, 17.58], [11.37, 2.55, 17.94], [15.33, 4.77, 18.51], [11.42, 5.68, 18.9], [13.59, 2.6, 19.19], [13.38, 4.78, 19.47], [13.59, 6.83, 19.49], [15.12, 1.18, 19.69], [11.61, 1.88, 19.88], [9.67, 2.74, 20.15], [16.62, 4.77, 20.09], [16.37, 6.95, 20.43], [11.86, 3.89, 20.68], [14.68, 4.73, 21.03], [18.55, 7.22, 21.71], [11.4, 1.56, 22.07], [16.84, 4.98, 22.28], [16.6, 7.17, 22.58], [13.58, 2.68, 22.66], [11.62, 3.58, 22.84], [14.87, 4.23, 23.0], [12.91, 5.12, 23.19], [13.11, 7.16, 23.26], [16.37, 2.82, 23.58], [15.09, 6.24, 23.79], [17.88, 7.11, 24.18], [11.82, 3.1, 24.83], [14.63, 3.92, 25.19], [13.34, 7.38, 25.42], [16.6, 3.04, 25.74], [16.82, 5.07, 25.76], [14.86, 5.94, 25.95], [18.1, 6.62, 26.15], [16.12, 7.5, 26.34], [13.11, 3.02, 26.39], [12.88, 5.21, 26.67], [15.08, 2.12, 26.97], [11.14, 2.98, 27.35], [15.1, 5.27, 27.89], [18.22, 5.14, 0.73], [21.74, 4.45, 1.13], [16.93, 3.58, 1.23], [16.72, 1.54, 1.24], [20.15, 5.9, 1.58], [21.46, 2.43, 1.82], [18.68, 1.62, 2.14], [17.94, 5.59, 2.79], [21.89, 4.75, 3.17], [16.47, 1.33, 3.41], [19.88, 5.67, 3.7], [19.72, 3.63, 3.81], [21.67, 2.71, 3.97], [18.42, 2.07, 4.14], [20.37, 1.18, 4.31], [16.68, 5.68, 4.4], [16.91, 3.49, 4.71], [21.42, 6.57, 4.9], [18.6, 5.78, 5.29], [21.46, 3.17, 5.95], [18.66, 2.34, 6.32], [23.16, 5.46, 6.54], [16.66, 3.26, 6.86], [16.48, 1.23, 6.98], [18.43, 0.33, 7.1], [18.4, 6.2, 7.3], [20.35, 5.3, 7.41], [20.16, 3.27, 7.54], [20.4, 1.08, 7.85], [18.17, 4.18, 8.05], [22.09, 3.37, 8.42], [18.24, 0.72, 9.09], [18.64, 6.46, 9.47], [19.92, 3.04, 9.68], [20.16, 0.85, 10.01], [23.19, 5.35, 10.08], [18.4, 4.45, 10.25], [21.89, 3.81, 10.43], [17.09, 2.89, 10.51], [16.95, 0.86, 10.67], [20.37, 5.2, 10.97], [21.67, 1.78, 11.24], [18.87, 0.99, 11.58], [18.21, 4.74, 12.25], [22.12, 4.1, 12.56], [16.68, 0.63, 12.78], [20.14, 4.98, 13.14], [19.93, 2.96, 13.22], [21.83, 2.11, 13.36], [18.62, 1.39, 13.62], [16.94, 4.93, 13.84], [20.61, 0.56, 13.76], [16.9, 2.7, 14.17], [21.76, 5.81, 14.38], [18.86, 5.28, 14.69], [18.82, 2.08, 15.57], [21.58, 3.04, 15.58], [23.66, 4.55, 16.07], [20.34, 6.8, 16.34], [16.84, 2.47, 16.37], [21.75, 5.39, 16.54], [18.39, 6.11, 16.63], [23.18, 6.83, 16.95], [20.14, 2.45, 17.01], [19.87, 4.55, 17.27], [22.11, 1.57, 17.56], [18.07, 2.6, 17.96], [22.06, 4.82, 18.5], [18.14, 5.7, 18.86], [20.33, 2.63, 19.19], [20.08, 4.8, 19.42], [20.32, 6.84, 19.55], [21.82, 1.2, 19.68], [18.36, 1.87, 19.87], [16.39, 2.72, 20.12], [23.34, 4.76, 20.11], [23.1, 6.95, 20.41], [18.58, 3.89, 20.66], [21.39, 4.7, 21.01], [25.28, 7.21, 21.68], [18.12, 1.56, 22.05], [23.57, 4.98, 22.27], [23.33, 7.17, 22.56], [20.3, 2.69, 22.66], [18.34, 3.58, 22.83], [21.59, 4.23, 22.99], [19.64, 5.12, 23.2], [19.84, 7.16, 23.28], [23.1, 2.82, 23.57], [21.82, 6.24, 23.79], [24.61, 7.11, 24.16], [18.54, 3.1, 24.83], [21.36, 3.92, 25.19], [20.07, 7.38, 25.43], [23.33, 3.04, 25.73], [23.55, 5.07, 25.76], [21.59, 5.94, 25.95], [24.82, 6.62, 26.14], [22.86, 7.5, 26.34], [19.84, 3.02, 26.39], [19.61, 5.21, 26.67], [21.81, 2.12, 26.97], [17.87, 2.98, 27.35], [21.83, 5.27, 27.89], [10.16, 5.86, 15.69]]}, "notes_on_the_results": {"doubts": ["For H as an interstitial, at the boundary: its route along [101] passes a form with an atom on another element's site, and such routes weren't sought systematically.", "For H as an interstitial, at the boundary: its route along the normal to [101] passes a form with an atom on another element's site, and such routes weren't sought systematically."]}, "run_times": ["search for forms and paths on the learned potential PET-MAD, 2 runs (241 to 361 atoms): 2 to 12,862 s each on 16 vCPUs (AMD EPYC, Intel Xeon).", "r²SCAN relaxations of forms, paths and saddles in the DFT code, 76 runs (241 to 361 atoms): 13 to 520 s each on one H100.", "search for forms and paths on the learned potential PET-MAD, 21 runs (241 to 361 atoms): 1 to 5,617 s each on 8 vCPUs (AMD EPYC, Intel Xeon).", "r²SCAN single point, with a search for lower electronic states, in the DFT code, 14 runs (240 to 361 atoms): 27 to 63 s each on one H100.", "HSE06 stresses of the perfect crystal, for its lattice, in the DFT code (12 atoms): 42 s on 16 vCPUs (AMD EPYC).", "HSE06 single point, with a search for lower electronic states, in the DFT code, 5 runs (241 to 361 atoms): 83 to 195 s each on one H100.", "r²SCAN electronic permittivity of the perfect crystal (12 atoms): 29 s on 16 vCPUs (AMD EPYC).", "DD-PBE0 stresses of the perfect crystal, for its lattice, in the DFT code (12 atoms): 34 s on 16 vCPUs (AMD EPYC).", "DD-PBE0 single point, with a search for lower electronic states, in the DFT code, 5 runs (241 to 361 atoms): 98 to 245 s each on one H100.", "PBEsol stresses of the perfect crystal, for its lattice, in the DFT code (12 atoms): 10 s on 16 vCPUs (AMD EPYC).", "PBEsol single point, with a search for lower electronic states, in the DFT code, 6 runs (241 to 361 atoms): 18 to 40 s each on one H100.", "r²SCAN single point, with a search for lower electronic states, in the DFT code (360 atoms): 55 s on one H200.", "HSE06 single point, with a search for lower electronic states, in the DFT code, 2 runs (240 to 360 atoms): 86 to 177 s each on one H200.", "DD-PBE0 single point, with a search for lower electronic states, in the DFT code, 2 runs (240 to 360 atoms): 99 to 208 s each on one H200.", "r²SCAN band edges of the perfect crystal (12 atoms): 5 s on 16 vCPUs (AMD EPYC).", "HSE06 band edges of the perfect crystal (12 atoms): 14 s on 16 vCPUs (AMD EPYC).", "DD-PBE0 band edges of the perfect crystal (12 atoms): 16 s on 16 vCPUs (AMD EPYC).", "PBEsol band edges of the perfect crystal (12 atoms): 4 s on 16 vCPUs (AMD EPYC).", "r²SCAN relaxations of forms, paths and saddles in the DFT code, 43 runs (241 atoms): 152 to 5,689 s each on 16 vCPUs (AMD EPYC 9755, Intel Xeon 6975P-C, Intel Xeon Platinum 8124M, Intel Xeon Platinum 8375C, Intel Xeon Platinum 8488C).", "PBEsol single point, with a search for lower electronic states, in the DFT code (240 atoms): 21 s on one H200."]}